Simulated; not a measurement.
{"step": "N2H4* → NH2NH* + H*", "covered_by": "CO*, 8 in the cell, or 7.8 a nm²", "face": "Ir(111)", "about": "Part of a network of reactions for the thermal atomic layer deposition of Ir on itself. The slab was cut from the crystal at rev-vdW-DF2's lattice (a = 3.859 Å), and is 11.1 Å thick, with its lowest 67% of atoms held. In rev-vdW-DF2's tests of this slab with Cl, CO and an adatom, a finer k-mesh than the energies' moved an energy of adsorption by up to 0.02 eV (1.0%), a wider cell (where the site was the same) by 0.05 eV (2.3%), and more held layers by 0.06 eV (2.9%), where the percentages are of those energies' mean size.", "method": "Plane-wave PAW DFT in our DFT code. rev-vdW-DF2 made the structures and vibrations, from starts that learned potentials proposed, and r²SCAN+rVV10, optB88-vdW and RPBE are single points on those structures. optB88-vdW is close kin to rev-vdW-DF2, so their agreement shows little. RPBE has no dispersion, so it binds large fragments too weakly, to the slab and to each other. A star marks what is adsorbed. Energies are electronic, with no zero-point energy unless they say so. PET-MAD ran with D3 dispersion. The slab is Ir96, with its lowest 64 atoms held, in a cell of 1.03 nm² by 27.5 Å, with a dipole correction. Its k-mesh is 2×2 shifted for structures and 3×3 shifted for energies, which are extrapolated from a Gaussian smearing of 0.2 eV. Each energy had a search for lower electronic states. rev-vdW-DF2's also tested for a magnet, and the other methods have spin only where it found one. In a bond or a structure the slab's atoms are marked (s) and the layer's (l), and z is from the slab's highest atom under the layer alone. Atoms count as bonded within 1.22 times the sum of their covalent radii plus 0.1 Å, and hollows of different stacking aren't told apart. Wavenumbers are with the slab held still, so by the reduced mass the stretch of a bond to one of its atoms is too low, by up to about half where that atom is much the lighter. The layer is held still too, so the stretch of a heavy atom's bond to one of its light atoms can be several times too low. The layer's copies are spectators, and whatever the equation names is added to them. Every structure has that same count, which stay whole on the slab but are arranged anew, and its energy is taken against the layer alone, as its own search arranged it, which needn't be the lowest way. What is added can squeeze the spectators into the rest of a small cell, which can cost more than on a wide face at this coverage. Only a metal atom that is added, bare or in a complex, may bond to spectators, and not if one of its ligands is their like. Any other bond to one counts as another species, and so as another step. Whether such a layer would form, or last at a process's temperature, isn't tested here. Each reactant and product is at its lowest found, in a cell of its own with the whole layer.", "the_layer_alone_in_rev-vdW-DF2": {"copies_by_their_bonds": {"C to 1 Ir": 8}}, "search": "The learned potential PET-MAD began 18 scans and 40 guesses with the bonds half made, tried tops in 64 further arrangements of the spectators, and refined the lowest. DFT tried 3 of its lowest paths, and a lower one may exist. Moves between sites, of the spectators too, are taken to be faster than the step.", "known_errors": ["Against 15 barriers of small molecules on Ru, Rh, Ir and NiAl, derived from measurements (three are those of functionals that match molecular beams, one of them RPBE), the mean absolute error was 0.41 eV (46% of the mean size) in rev-vdW-DF2, 0.50 (55%) in r²SCAN+rVV10, 0.35 (39%) in optB88-vdW and 0.16 (18%) in RPBE. On average rev-vdW-DF2 put the 7 from the gas 0.56 eV (77%) too low, the 5 splittings on the surface 0.29 eV (31%) too low and the 3 recombinations 0.28 eV (22%) too high. In rev-vdW-DF2, 29 differences between them of over 0.2 eV (0.87 on average) were 58% off, and 86% had the right sign. So rev-vdW-DF2 missed our pass mark (0.2 eV and 25%, with differences under 50% off and 85% right in sign). RPBE met it. Trends between faces are barely tested. No measured case had a halogen, a precursor or a large ligand, or was on Mo or a silicide.", "That check is of clean faces. Among spectators only two values were checked, water's binding among O on Ru and CO's barrier to burning among O on Rh (with 0.44 of a layer, against the measured 0.5), and the mean absolute error was 0.18 eV (20% of the mean size) in rev-vdW-DF2, 0.33 (37%) in r²SCAN+rVV10, 0.18 (21%) in optB88-vdW and 0.27 (30%) in RPBE. These are too few for a pass.", "A lower arrangement may exist. A fragment that is no step's reactant has seldom had such a start.", "Of 161 random states and tops on covered faces, a search twice as long from another seed found one lower by over 0.1 eV for 29 (18%), by 1.12 eV at most, and only a higher one for 25. It found one for 1 of the 2 that had none.", "In 14 random cases with no spin in the narrower cells, VASP's r²SCAN+rVV10 gave the saddles' heights over their two ends within 0.008 eV of this program's on average (1.0% of their mean size), and 0.04 eV at worst."], "outcome": "The top is a saddle that was converged on DFT's forces, with a negative curvature along its mode. DFT relaxations from its two sides gave the structures before and after it. Those could stop at 0.05 eV/Å, so either may be a shelf and no true minimum.", "top_above_the_reactants_eV": {"covered": {"rev-vdW-DF2": 0.87, "r²SCAN+rVV10": 0.86, "optB88-vdW": 0.83, "RPBE": 0.82, "range": "0.05 eV, 6% of their mean size (0.04 eV without RPBE)"}, "clean": {"rev-vdW-DF2": 0.69, "r²SCAN+rVV10": 0.74, "optB88-vdW": 0.71, "RPBE": 0.72}}, "top_above_the_free_molecule_eV": {"covered": {"rev-vdW-DF2": -0.62, "r²SCAN+rVV10": -0.88, "optB88-vdW": -0.53, "RPBE": 0.81, "range": "1.69 eV, 238% of their mean size (0.35 eV without RPBE)", "signs": "differ, but only by RPBE's"}, "clean": {"rev-vdW-DF2": -1.04, "r²SCAN+rVV10": -1.26, "optB88-vdW": -0.93, "RPBE": -0.02}}, "top_above_the_products_eV": {"covered": {"rev-vdW-DF2": 0.9, "r²SCAN+rVV10": 1.0, "optB88-vdW": 0.89, "RPBE": 0.83, "range": "0.17 eV, 19% of their mean size (0.11 eV without RPBE)"}, "clean": {"rev-vdW-DF2": 1.02, "r²SCAN+rVV10": 1.14, "optB88-vdW": 1.01, "RPBE": 0.96}}, "reaction_energy_eV": {"covered": {"rev-vdW-DF2": -0.02, "r²SCAN+rVV10": -0.14, "optB88-vdW": -0.06, "RPBE": -0.01, "range": "0.13 eV, of values near zero (0.12 eV without RPBE)", "signs": "too near zero to tell"}, "clean": {"rev-vdW-DF2": -0.33, "r²SCAN+rVV10": -0.4, "optB88-vdW": -0.3, "RPBE": -0.24}}, "rise_of_the_top_from_the_clean_face_eV": {"rev-vdW-DF2": 0.41, "r²SCAN+rVV10": 0.37, "optB88-vdW": 0.4, "RPBE": 0.82, "range": "0.45 eV, 90% of their mean size (0.04 eV without RPBE)", "signs": "agree"}, "rates": {"about": "By transition-state theory, at kT/h over the highest in free energy of the top and the two sides, with no tunnelling, diffusion or count of equivalent paths. Where two fragments meet, a constant is per site, and is to be multiplied by both coverages. The adsorbate's atoms vibrate harmonically on a rigid slab, with imaginary modes and those under 50 cm⁻¹ raised to that, which understates the entropy of what is loosely bound. They leave out the layer's own vibrations and the entropy of its arrangements.", "°C": [200, 300, 400], "forward": {"rev-vdW-DF2_zero_point_change_to_the_top_eV": -0.21, "rev-vdW-DF2_prefactor_over_the_top_at_300_°C_per_s": "6.4e+12", "log10_rate_constant_per_s": {"rev-vdW-DF2": [5.7, 7.0, 7.9], "r²SCAN+rVV10": [5.8, 7.1, 8.0], "optB88-vdW": [6.1, 7.4, 8.2], "RPBE": [6.2, 7.4, 8.3], "range": [0.5, 0.4, 0.4], "range_without_RPBE": [0.4, 0.4, 0.3]}}, "backward": {"rev-vdW-DF2_zero_point_change_to_the_top_eV": -0.07, "rev-vdW-DF2_prefactor_over_the_top_at_300_°C_per_s": "1.0e+13", "log10_rate_constant_per_s": {"rev-vdW-DF2": [4.2, 5.7, 6.9], "r²SCAN+rVV10": [3.1, 4.8, 6.1], "optB88-vdW": [4.2, 5.8, 6.9], "RPBE": [4.9, 6.3, 7.4], "range": [1.8, 1.5, 1.3], "range_without_RPBE": [1.1, 1.0, 0.8]}}, "from_the_gas": {"about": "Of an ideal gas that is trapped at every collision, and then either leaves or takes this step, on 15 sites a nm². It assumes a free way to where the path begins, which may be a ready hole in the layer, so the real chance may be orders of magnitude lower.", "collisions_per_site_and_s_at_10_Pa": [14000.0, 13000.0, 12000.0], "log10_chance_per_collision_if_the_way_in_is_free": {"rev-vdW-DF2": [0.0, 0.0, -0.1], "r²SCAN+rVV10": [0.0, 0.0, 0.0], "optB88-vdW": [0.0, -0.1, -0.4], "RPBE": [-12.6, -11.2, -10.2], "range": [12.6, 11.2, 10.2], "range_without_RPBE": [0.0, 0.1, 0.4]}}}, "in_rev-vdW-DF2": {"apart": {"N2H4*": "N to 1 Ir (×2)", "H*": "H to 1 Ir", "NH2NH*": "N to 2 Ir; N to 1 Ir"}, "along_the_path": {"before": {"eV_against_the_top_on_the_structures_mesh": -0.84, "parting_N1–H2_Å": 1.03, "bonded": "N to 1 Ir (×2)"}, "top": {"eV_against_the_top_on_the_structures_mesh": 0.0, "parting_N1–H2_Å": 1.52, "bonded": "N to 1 Ir (×2); H to 1 Ir"}, "after": {"eV_against_the_top_on_the_structures_mesh": -0.41, "parting_N1–H2_Å": 2.58, "bonded": "N to 1 Ir (×2); H to 1 Ir"}}, "at_the_top": {"bonds_to_the_slab_Å": {"N1–Ir(s)": [2.1], "H2–Ir(s)": [1.72], "N4–Ir(s)": [2.17]}, "own_bonds_Å": {"N1–H3": 1.03, "N1–N4": 1.44, "N4–H5": 1.03, "N4–H6": 1.03}, "bader_charge_e": 0.07, "bader_charges_e": {"N1": -0.62, "H2": 0.15, "H3": 0.39, "N4": -0.65, "H5": 0.41, "H6": 0.41}, "work_function_eV": {"the_layer_alone": 6.23, "with_it": 5.66}, "wavenumbers_cm-1": "914i 184 243 338 378 489 639 676 931 980 1135 1207 1265 1309 1554 3276 3294 3359", "to_the_nearest_spectators_Å": ["H5–C(l) 2.40", "H6–O(l) 2.44", "H2–C(l) 2.56"], "structure_Å": "N1 0.00 0.00 1.79; H2 -1.36 -0.47 1.32; H3 0.55 -0.29 2.62; N4 -0.38 1.39 1.88; H5 0.37 1.94 2.32; H6 -1.24 1.49 2.45; Ir(s) 0.63 -0.37 -0.18; Ir(s) -2.08 -0.44 -0.25; Ir(s) -0.69 1.93 -0.19; C(l) 1.07 4.18 1.79; O(l) -2.23 3.66 2.93; C(l) -1.11 -2.97 1.78"}}, "doubts": ["The barrier to getting through the layer from the gas has no estimate here, and may be what limits this step."], "run_times": ["a search for a fragment's layers with the learned potential PET-MAD (136 atoms): 3,047 s on 16 vCPUs (AMD EPYC).", "anneals by molecular dynamics, and relaxations with a learned potential, and not DFT (112 atoms): 83 s on one shared H100.", "relaxations with a learned potential, and not DFT (112 atoms): 2 s on one shared H100.", "rev-vdW-DF2 relaxation of a slab in our DFT code, 5 runs (112 atoms): 79 to 118 s each on 16 vCPUs (AMD EPYC, Intel Xeon).", "rev-vdW-DF2 single point on a slab in our DFT code, with a search for lower electronic states, 3 runs (112 to 118 atoms): 47 to 645 s each on 16 vCPUs (AMD EPYC).", "a search for a fragment's poses with the learned potential PET-MAD (102 atoms): 273 s on 16 vCPUs (AMD EPYC).", "a search for a step's saddles with the learned potential PET-MAD, 2 runs (102 to 118 atoms): 978 to 1,765 s each on 16 vCPUs (AMD EPYC).", "a search for a fragment's poses among spectators with the learned potential PET-MAD (118 atoms): 552 s on 16 vCPUs (AMD EPYC).", "rev-vdW-DF2 search for a saddle and its ends in our DFT code, with the learned potential PET-MAD choosing the steps (118 atoms): 1,378 s on 16 vCPUs (Intel Xeon).", "r²SCAN+rVV10 single point on a slab in our DFT code, with a search for lower electronic states, 2 runs (112 to 118 atoms): 358 to 634 s each on 16 vCPUs (AMD EPYC, Intel Xeon).", "optB88-vdW single point on a slab in our DFT code, with a search for lower electronic states, 2 runs (112 to 118 atoms): 72 to 423 s each on 16 vCPUs (AMD EPYC, Intel Xeon).", "RPBE single point on a slab in our DFT code, with a search for lower electronic states, 2 runs (112 to 118 atoms): 49 to 74 s each on 16 vCPUs (AMD EPYC).", "rev-vdW-DF2 force constants of an adsorbate by finite differences in our DFT code (118 atoms): 1,149 s on 16 vCPUs (AMD EPYC)."]}